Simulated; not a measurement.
{"formula": "AgCrF4", "space_group": "P2_1/c", "property": "magnetic ground state among collinear orders", "method": {"name": "r²SCAN+U (U = 1 eV on Cr)", "program": "dft", "known_error": "On oxides and halides with a U in our tests, it told rightly whether a magnet has a net moment or is an antiferromagnet in 158 of 184, missed measured ordered moments by 0.3 μB on average, and gave an order to 10 of 11 that really have none. Its competing phases and elements may have used one too. Put on one zero, their energies agreed within 0.13 meV per atom in nine of ten, but about one magnetic run in fifty ended in another state."}, "notes": ["The moments are spins alone, and a site's is that within a sphere whose radius is about 0.4 of its atom's shortest bond.", "In our tests on five chlorides and bromides, the gap in r²SCAN with a U was up to 1.5 eV too narrow. We have tested no fluoride, whose gap may be several eV too narrow."], "caution": "Some of these results are doubtful; see the notes after them.", "structure": {"cell": {"a": 5.975, "b": 4.957, "c": 5.253, "beta": 97.3}, "sites": [["Ag", "2a", 0, 0, 0], ["Cr", "2d", 0.5, 0, 0.5], ["F", "4e", 0.2014, 0.1201, 0.4154], ["F", "4e", 0.4104, 0.8167, 0.7958]], "relaxed_in": "r²SCAN+U (U = 1 eV on Cr)", "starting_structure": "a calculated one, made by putting other elements into a structure from the Materials Project or the Crystallography Open Database and relaxing it with the learned potential PET-OMat"}, "values": {"magnetic_order": "ferromagnetic", "kind_of_order_is_decided_in_this_method": false, "net_moment_μB_per_formula_unit": 3.0, "magnetisation_T": 0.45, "site_moments_μB": {"Cr": 2.39}, "list_of_orders": [{"order": "spins opposed in all of the Cr–Cr pairs at 3.61 Å, none at 5.25 Å and all at 5.97 Å", "energy_meV_per_magnetic_atom": -0.2}, {"order": "spins opposed in all of the Cr–Cr pairs at 3.61 Å, none at 5.25 Å and none at 5.97 Å", "energy_meV_per_magnetic_atom": -0.1}, {"order": "parallel spins", "energy_meV_per_magnetic_atom": 0}, {"order": "spins opposed in half of the Cr–Cr pairs at 3.61 Å, all at 5.25 Å and none at 5.97 Å", "energy_meV_per_magnetic_atom": 0.1}]}, "ground_state": {"method": "r²SCAN+U", "program": "dft", "energy_above_hull_meV_per_atom": 13}, "notes_on_the_results": {"notes": ["By their coarse meshes of k-points, the list's energies can be several meV off.", "The lowest orders that were compared lie within 1 meV per magnetic atom of each other, so in this method the crystal would order only below about 10 K, if at all, unless other pairs of spins couple more strongly.", "The crystal's relaxation moved far from the starting structure.", "The magnetic order is undecided, since the lowest states are too close to rank with confidence. One of them has opposed spins and no net moment, and the values are for another.", "No state is clearly lower than this one, of those found from 16 collinear starts. The list's distances and energies, per Cr, are from rougher runs with fewer k-points, on the structure relaxed from parallel spins. With the two compared states relaxed and with the full k-points, the lowest of them lies 0.1 meV per Cr below this state, which is too little to count. The gap depends on the order: in r²SCAN+U and on the same k-points, another state, with opposed spins and no net moment, has a gap that is 0.44 eV wider. The list leaves out further states, from +0.2 up."]}}